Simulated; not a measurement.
{"formula": "Y2ZrP3", "space_group": "I4/mmm", "property": "plasma frequency and Fermi velocity", "method": {"name": "r²SCAN", "program": "The DFT code and BoltzTraP2 26.3.1", "known_error": "In our tests on 28 metals, its plasma frequencies missed the measured ones by 13% in the median and were mostly too high, most of all in the magnets Fe and FeSn, at 1.7 and 2.6 times the measured."}, "notes": ["BoltzTraP2 interpolated the bands from 387 irreducible k-points. The sums over the Fermi surface are at 300 K, without spin–orbit coupling. The plasma frequency is Drude's, unscreened. All electrons are taken to have one mean free path λ, which isn't calculated. Correlations that make electrons heavier are left out."], "structure": {"cell": {"a": 3.92, "c": 16.563}, "sites": [["Y", "4e", 0, 0, 0.3335], ["Zr", "2a", 0, 0, 0], ["P", "2b", 0, 0, 0.5], ["P", "4e", 0, 0, 0.1615]], "relaxed_in": "r²SCAN", "starting_structure": "a calculated one from the Alexandria database"}, "values": {"plasma_frequency_eV": 4.31, "rms_fermi_velocity_1e5_m_per_s": 7.79, "resistivity_times_mean_free_path_1e-16_ohm_m2": 20.9, "lowest_plasma_frequency_eV": 4.28, "highest_plasma_frequency_eV": 4.38, "resistivity_times_mean_free_path_along_best_axis_1e-16_ohm_m2": 20.8, "resistivity_times_mean_free_path_along_worst_axis_1e-16_ohm_m2": 21.0}, "ground_state": {"method": "r²SCAN", "program": "dft", "energy_above_hull_meV_per_atom": 41, "magnetic_order": "none"}, "notes_on_the_results": {"notes": ["The plasma frequency is 4.28 eV in the ab plane and 4.38 along c, with a root mean square of 4.31. On their own k-mesh, these sums have 0.25 states per eV and atom at the Fermi level.", "The resistivity times λ is 20.8 × 10⁻¹⁶ Ω m² in the ab plane and 21.0 along c, with a harmonic mean of 20.9."]}, "run_times": {"this_property": ["r²SCAN single point with band energies, 2 runs (6 atoms, 400 k-points): 6 s (bands at 65 k-points) and 9 s (bands at 157 k-points) on 4 vCPUs (AMD EPYC).", "r²SCAN single point with band energies, 3 runs (6 atoms, 400 k-points): from 7 s to 7 s (both of those: bands at 320 k-points) on 16 vCPUs (AMD EPYC), summing to 21 s.", "BoltzTraP2, band interpolation and Boltzmann transport, 3 runs (6 atoms, 6 bands): from 8 s (65 irreducible k-points) to 12 s (157 irreducible k-points) on 4 vCPUs (AMD EPYC), summing to 31 s.", "Together these used 8.7 vCPU-minutes."]}}